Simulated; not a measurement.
{"formula": "Cs2PuCl4F2", "space_group": "C2/m", "property": "orbital make-up of the electronic states", "method": {"name": "r²SCAN+U (U = 1 eV on Pu), with Löwdin's projections of the states", "program": "dft", "known_error": "We haven't tested it with a U on an f shell, and without a U another choice of orbitals often changes a share by 10 to 60% of itself, and typically moves a centre by 0.1 eV, or by 0.3 for an early metal's d and 0.7 for a metal's p."}, "notes": ["The DFT code projects the states on free atoms' orbitals, made orthogonal by Löwdin's method, and our own script averages over energy, so counts and shares are approximate.", "A shell's centre is the mean energy of the middle 80% of its filled states, over all its element's atoms, and its marks are the means around their 10% and 90% points. Its count includes its share of the bonds, so a formally empty shell has one too.", "What a shell has below the lowest energy that is counted, as in the 2s bands of N, O and F, is left out, so its count can be short.", "Energies are from the valence-band top, and states are counted down to −12 eV, or −17 for Cs 5p. A shell may have gaps between its marks, so its centre is a mean and needn't be a level. Weight in a distant band can pull a mark far out, and the centre too.", "The U lowers the filled states of the shell that it acts on and raises the empty ones, so these figures depend on its size.", "In reality the 5f states of Pu are much changed by spin–orbit coupling and by correlation, which are left out, so their figures are only a rough guide.", "The shares of the highest filled and the lowest empty state are means over any states that are degenerate with them. Those within 0.3 eV can differ, since a flatter band nearby can outweigh that state.", "The rest of the states lies in shells that aren't named, such as most elements' outer s, or in no orbital, as between the atoms. Most metals' empty p shells aren't projected on, so their neighbours' counts and shares take in part of that weight.", "The empty d shell of Cs isn't projected on, so the other atoms' shares take in part of that weight.", "The d shell of Pu is wide enough to take in part of the neighbours' states, so its weight in the filled states can be too high.", "These states are calculated without spin–orbit coupling, which would split Cs 5p.", "The remaining notes are on the crystal's structure and ground state.", "With spin–orbit coupling a gap in r²SCAN+U is usually too narrow, so it needn't be nearer the real one than the gap without.", "r²SCAN+U can choose the wrong magnetic order, or give one to a crystal that really has none."], "caution": "The crystal's structure or ground state is in some doubt; see the notes after the results.", "values": {"filled_shells": {"Cs 5p": {"electrons_per_atom": 6.0, "centre_eV": -6.07, "lower_mark_eV": -6.2, "upper_mark_eV": -5.7}, "Pu 6d": {"electrons_per_atom": 1.4, "centre_eV": -2.56, "lower_mark_eV": -4.0, "upper_mark_eV": -1.2}, "Pu 5f": {"electrons_per_atom": 4.8, "centre_eV": -1.2, "lower_mark_eV": -3.1, "upper_mark_eV": -0.2}, "Cl 3p": {"electrons_per_atom": 5.5, "centre_eV": -1.23, "lower_mark_eV": -2.2, "upper_mark_eV": -0.5}, "F 2p": {"electrons_per_atom": 5.5, "centre_eV": -3.25, "lower_mark_eV": -4.1, "upper_mark_eV": -2.2}}, "shares_within_0.3_eV_of_the_valence_band_top_percent": {"Pu 5f": 49, "Cl 3p": 45, "F 2p": 4, "the rest": 2}, "shares_within_0.3_eV_of_the_conduction_band_bottom_percent": {"Pu 5f": 84, "Cl 3p": 7, "F 2p": 6, "the rest": 2}, "shares_of_the_highest_filled_state_percent": {"Cl 3p": 61, "Pu 5f": 36, "F 2p": 1, "the rest": 2}, "shares_of_the_lowest_empty_state_percent": {"Pu 5f": 86, "F 2p": 6, "Cl 3p": 5, "the rest": 2}, "other_spins_edge_below_the_valence_band_top_eV": 0.48, "other_spins_edge_above_the_conduction_band_bottom_eV": 1.26, "top_and_bottom_have_opposite_spins": false}, "structure": {"cell": {"a": 12.047, "b": 7.739, "c": 5.885, "beta": 99.99}, "sites": [["Cs", "4i", 0.3332, 0, 0.6755], ["Pu", "2a", 0, 0, 0], ["Cl", "8j", 0.0976, 0.251, 0.8015], ["F", "4i", 0.1379, 0, 0.2711]], "relaxed_in": "r²SCAN+U (U = 1 eV on Pu)", "starting_structure": "a calculated one, made by putting other elements into a structure from the Materials Project or the Crystallography Open Database and relaxing it with the learned potential PET-OMat"}, "ground_state": {"method": "r²SCAN+U", "program": "dft", "energy_above_hull_meV_per_atom": 28, "magnetic_order": "ferromagnetic", "kind_of_order_is_decided_in_this_method": false}, "notes_on_the_results": {"notes": ["The highest energy at which Cs 5p holds most of the states is −5.91 eV, and the next band begins 1.75 eV above that.", "The remaining notes are on the crystal's structure and ground state.", "The ground state's moments on plutonium are the spins alone, without the orbital moments that spin–orbit coupling brings. The real moments on plutonium, and their order, may be quite different, or they may vanish.", "The magnetic order is undecided, since the lowest states are too close to rank with confidence.", "The electrons with a U may settle in several states, and this is the lowest that a search found in this cell."]}, "run_times": {"this_property": ["r²SCAN+U single point with density of states (9 atoms, 80 k-points, 810-point k-mesh for the density of states, spin-polarised): 62 s on 16 vCPUs (Intel Xeon)."]}}